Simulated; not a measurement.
{"formula": "SrIn2O4", "space_group": "Pnma", "property": "point defect", "of": {"defect": "Co on In's site", "site": ["In", "4c", 0.0812, 0.25, 0.8939]}, "method": {"name": "r²SCAN supercell at one k-point, searched from several starting structures in PBEsol, relaxed in VASP, given its energies by single points in our DFT code, corrected for its size, and set against HSE06's band edges, with VASP's changes of energy in a larger supercell of 168 atoms", "program": "VASP 6.6.1 for the supercells' structures, with our DFT code for their energies, our DFT code for the band edges and the permittivity, and pydefect 0.10.1 for the correction", "known_error": "Twenty-nine levels of Ti to Cu, nearly all in tetrahedral semiconductors, were 0.2 eV from measured ones on average, but both in gaps of over 3.5 eV were 0.8 too high; formation energies were 0.5 eV off for Schottky and Frenkel pairs, nearly all in halides, and a like calculation of neutral oxygen vacancies was 0.8 eV off; those tests had no larger supercell. All those tests but the oxygen vacancies' had VASP's energies for the supercells, and not our DFT code's. The cells weren't relaxed again in our DFT code, which would usually change the energies only slightly. A capture's relaxation and emission peak are more sensitive to that."}, "notes": ["The remaining notes are on the crystal's structure and ground state.", "The gap in r²SCAN is typically 20 to 30% too narrow, by our tests."], "caution": "Some of these results are doubtful; see the notes after them.", "structure": {"cell": {"a": 9.85, "b": 3.276, "c": 11.531}, "sites": [["Sr", "4c", 0.2442, 0.25, 0.1526], ["In", "4c", 0.0695, 0.25, 0.3887], ["In", "4c", 0.0812, 0.25, 0.8939], ["O", "4c", 0.0805, 0.25, 0.5745], ["O", "4c", 0.2933, 0.25, 0.8334], ["O", "4c", 0.3792, 0.25, 0.5211], ["O", "4c", 0.4773, 0.25, 0.2828]], "relaxed_in": "r²SCAN", "starting_structure": "a measured one from the Crystallography Open Database"}, "values": {"host_band_gap_eV": 3.46, "stable_charges": [2, 1, 0, -1], "further_charges_may_be_stable": true, "transition_levels": [{"charges": "+2/+1", "above_valence_band_eV": 0.71, "below_conduction_band_eV": 2.76}, {"charges": "+1/0", "above_valence_band_eV": 1.75, "below_conduction_band_eV": 1.72}, {"charges": "0/-1", "above_valence_band_eV": 2.72, "below_conduction_band_eV": 0.74}], "formation_energy_with_fermi_level_at_valence_band_top_eV": {"+2": -1.33, "+1": -0.62, "0": 1.12, "-1": 3.85}, "formation_energy_with_fermi_level_in_mid_gap_eV": 1.11, "growth_for_these_energies": {"favours_the_defect": "most", "chemical_potentials_from_elements_at_0_K_eV": {"Co": -0.43, "In": -1.65}, "in_equilibrium_with": ["solid SrCo₂O₄ (structure by analogy)"]}, "unpaired_electrons": {"+2": 2, "+1": 1, "0": null, "-1": 3}, "capture_of_a_carrier": {"charge_before": 0, "captures": "hole", "zero_phonon_line_eV": 1.75, "relaxation_energy_eV": 0.64, "mean_phonon_energy_meV": 47, "huang_rhys_factor": 13.5, "classical_barrier_to_nonradiative_capture_eV": 0.48, "emission_peak_if_radiative_eV": 1.11, "emission_width_at_300_K_eV": 0.48}}, "ground_state": {"method": "r²SCAN", "program": "our DFT code", "energy_above_hull_meV_per_atom": 0, "magnetic_order": "none"}, "notes_on_the_results": {"notes": ["Charges from +4 to −2 were calculated, in a supercell of 84 atoms whose images lie 9.8 Å apart. There, at one mean-value k-point, away from Γ, VASP relaxed 131 defect structures with PBEsol, and then, with r²SCAN, the best at each charge that the defect held. A relaxation stops, often at its first step in the second functional, once it is predicted to gain under 4 meV more in the first or 8 meV in the second, and that gain is counted. One that runs out of steps may have up to 50 meV left. The size correction (after Kumagai and Oba) uses a static permittivity of 12.5 to 14.5 by axis. Each of two sites of In had its own search through the charges. The numbers here are for the site In2, on which the defect costs least in r²SCAN, to within 0.1 eV, in mid-gap.", "Aligned by the mean electrostatic potential, HSE06's valence-band top lies 0.72 eV below r²SCAN's, and its conduction-band bottom 0.15 eV above r²SCAN's, whose gap is 2.60 eV with the supercell's settings. Unless it is said below, a deep level stays put while those edges move, so its depth changes by that edge's shift.", "The formation energies and levels are from single points in our DFT code with r²SCAN, at the same k-point, on the structures that VASP relaxed: the perfect cell's and the defect's at charges of +4, +3, +2, +1, 0 and −1. The elements' energies are our DFT code's too, as the chemical potentials are. The structures, the spins, the orbitals that decide which states count, the changes in the larger supercell and the relaxation that follows a capture are VASP's. So are r²SCAN's own gap and band edges above, and the energy by which the perfect crystal traps a carrier, which therefore compares only roughly with the energies here. Any other structure's energy is VASP's, plus the two codes' difference at the nearest of those charges.", "With r²SCAN, VASP also relaxed the states that are stable or nearly so in a larger supercell, of 168 atoms whose images lie 13.9 Å apart, and corrected them likewise. That changed their energies by −0.06 eV at +3, −0.03 eV at +2, −0.04 eV at +1, −0.03 eV at 0 and −0.02 eV at −1. The results include those changes, while the structures, the relaxation that follows a capture and any other state's energy are the first cell's. Counting from the valence-band top, the first cell alone gave (+3/+2) at 0.27 eV; (+2/+1) at 0.71 eV; (+1/0) at 1.75 eV; (0/−1) at 2.70 eV. Not all of that is settled.", "At a charge of 0, it has 6 O at 1.94 to 2.10 Å, where In had 6 O at 2.16 to 2.23 Å. At a charge of −1, with three unpaired electrons and 91% of the atoms' spin on one Co, it has 6 O at 2.09 to 2.26 Å, where In had 6 O at 2.16 to 2.23 Å. At a charge of +1, with one unpaired electron and 90% of the atoms' spin on one Co, it has 6 O at 1.90 to 2.01 Å, where In had 6 O at 2.16 to 2.23 Å. At a charge of +2, with two unpaired electrons and 75% of the atoms' spin on one Co, it has 6 O at 1.88 to 1.97 Å, where In had 6 O at 2.16 to 2.23 Å. At a charge of +3, with three unpaired electrons and 55% of the atoms' spin on one Co, it has 6 O at 1.84 to 1.97 Å, where In had 6 O at 2.16 to 2.23 Å.", "At a charge of 0 the defect can capture a hole from the valence-band top, which frees 1.75 eV. The atoms then move, by 1.3 amu^½ Å in mass-weighted distance, and give 0.64 eV to phonons, so the emission peaks at 1.11 eV. Of that relaxation, 0.30 eV is the correction for the cell's size, mostly for the ions' polarisation beyond it. The motion and its forces are only those within the cell. By the forces that set off that motion, the phonons' mean energy is 47 meV, and so the Huang–Rhys factor is 14. That makes the band 0.41 eV wide at half its height in the cold, and 0.48 eV at 300 K. The two states' parabolas cross 0.48 eV up, which is the classical barrier to capture without light. Any error in HSE06's gap passes into these energies. Stiff modes rule the phonons' mean energy, so the Huang–Rhys factor is a lower bound. This isn't the light of a transition within Co's own d or f shells, which wasn't calculated. The hole is taken from its band's edge, though by this method it first traps itself in this crystal, by 0.47 eV, which would lower the zero-phonon line by as much. In our tests in GaN, this method's emission peaks were 0.15 to 0.9 eV too low.", "At a charge of −2 at least one starting structure didn't settle, or rearranged the whole cell, and is left out. Where Co has a partly filled d or f shell, its levels are less sure, since r²SCAN misplaces such a shell. The spin isn't settled, since in the first supercell, with four unpaired electrons the charge of 0 lies only about 0.05 eV higher than with none. At a charge of +4 a state with four unpaired electrons lay lowest in PBEsol, but had some of its charge in a band. So the one that was kept, with no unpaired electrons, may be an excited state, and that charge more stable than it seems.", "The levels on the other site are only for information, and are from r²SCAN's energies in the first supercell, counted from HSE06's valence-band top. On In1 it costs as much in mid-gap, and has (+2/+1) at 0.70 eV; (+1/0) at 1.58 eV; (0/−1) at 2.52 eV.", "At a charge of +3, but for the move of the valence-band top to HSE06's, holes are bound hardly more deeply than in the perfect crystal, if at all, and may lie on the host. So that charge isn't counted. Whether a charge more positive than +2 is stable isn't known, since that turns on an energy that this method can't give.", "These numbers aren't settled, and are only for information. With the Fermi level at the valence-band top, the formation energy came out at −0.41 eV at a charge of +4 and −1.63 eV at +3. Counted from the valence-band top, the runs put the level (+3/+2) at 0.30 eV.", "O₂ is taken as no richer than at 1000 K and 1 bar, and all else is at 0 K. With the Fermi level less than 0.67 eV above the valence-band top its energy is below zero, so it would form until it had pushed the Fermi level back.", "The level (+2/+1) lies inside r²SCAN's own valence band, and would leave the gap if it moved with that edge to HSE06's. An electron that might trap itself beside it wasn't sought. Only the nearest neighbours are listed, so longer bonds may be left out. An element's sites are numbered in the order in which the structure lists them. HSE06 often makes so wide a gap too narrow, by a few tenths of an eV or, in the widest, by over 2 eV, so levels may lie further from one edge or both than is given, and one just inside the true gap may be missed. The edges' error also passes into the formation energies of charged states, and of those with a shallow or localised carrier."]}, "run_times": {"this_property": ["Our DFT code, r²SCAN single point, 8 runs: from 14 s (28 atoms, 24 k-points) to 2.1 min (84 atoms, 1 k-point, spin-polarised, charged cell) on 4 vCPUs (Intel Xeon), summing to 9.3 min.", "Our DFT code, HSE06 single point with band energies (28 atoms, 24 k-points, bands at 7 k-points): 2.5 min on 16 vCPUs (AMD EPYC).", "Our DFT code, r²SCAN single point with band energies (28 atoms, 81 k-points, bands at 4 k-points): 41 s on 4 vCPUs (Intel Xeon Platinum 8259CL).", "Our DFT code, r²SCAN DFPT Γ-point phonons, permittivity and Born charges with their ground state (28 atoms, 48 k-points, further k-points of its own for the field's response): 22 min on 4 vCPUs (Intel Xeon Platinum 8259CL).", "pydefect, finite-size charge corrections, 145 runs: 2 to 4 s each on 4 vCPUs, summing to 6.5 min.", "Its runs, timed or not, include those on the perfect crystal, and any on an element, but not those behind its hull of competing phases."]}}